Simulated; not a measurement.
{"material": "amorphous SiO₂/largely crystalline HfO₂ with an oxide layer of 75% Sn and 25% Ce", "family": "dipole layers between amorphous silica and largely crystalline hafnia", "design": {"dopant": "Sn", "codopant": "Ce", "share": 25}, "added_cations_1e14_per_cm2": {"Ce": 1.81, "Sn": 5.44}, "method": "Learned potentials made this structure. NEP89 quenched the two films, and PET-MAD relaxed them, and then, with every mass set to 25 u, melted the middle of the stack at 5000 K, held it at 3200 K for 4.5 ps, cooled it to 1400 K in 9 ps and then to 100 K, and relaxed it. r²SCAN at 500 eV (PAW, Γ point, dipole correction) then relaxed it for up to 12 steps, towards 0.12 eV/Å. Atoms tagged 0 stayed where the potentials put them, and those tagged 2 moved as one body. The undoped stacks' and crystalline oxides' values were calculated beforehand in the DFT code, with the same PAW files. A threshold shift is the vacuum step of a blank, which is the same stack with a layer of HfO₂, less this stack's.", "check_against_measurements": "This method missed its check: for six elements, differences between mean shifts were 0.32 V off, where 0.25 was allowed and predicting no change gives 0.44. That supports a large change's direction, and not its size. The other quantities are unchecked. No measured shift was compared for Ce. No measured shift was compared for Sn.", "limits": "There is no silicon channel, gate metal or fixed charge, and the layer was put at the interface by hand. The potentials have no explicit long-range electrostatics. PET-MAD's energies favour large dipoles more than r²SCAN's do, so it probably exaggerates differences between layers. The slab's free faces can set its gap. The melt's height is fixed by an assumed volume for each oxide, which the added thickness mostly repeats.", "note": "This is one small glass. Its step scatters from glass to glass by 0.6 to 1.2 V, depending on the layer, so only the mean of many is a prediction. A state's shares are as the DFT code divides it among the atoms, and another division would give other shares.", "zero_of_the_shifts": "The blank only adds HfO₂ to HfO₂, which should shift nothing, yet its vacuum step lies 0.26 ± 0.05 V from that of the stack with no layer, for an unknown cause. So the zero of these shifts is unsure by about that much, and those from the blank were mostly more negative than the measured ones. This layer's mean shift is negative from the blank and positive from the stack with no layer, so the calculation doesn't show which way it moves a threshold.", "threshold_shift_of_all_cells_V": {"mean": -0.17, "standard_error": 0.061, "cells": 120, "mean_from_the_stack_with_no_layer": 0.108}, "r2SCAN": {"vacuum_step_hafnia_less_silica_eV": -1.052, "slab_gap_eV": 1.346, "highest_filled_state_shares": {"O": 0.95, "Si": 0.0, "Hf": 0.05, "Sn": 0.0, "Ce": 0.01}, "lowest_empty_state_shares": {"O": 0.03, "Si": 0.0, "Hf": 0.0, "Sn": 0.0, "Ce": 0.97}, "threshold_shift_V": -0.537, "largest_force_left_eV_per_angstrom": 0.056, "dopants": {"Ce": {"effective_coordination_number": 3.89, "oxygen_bond_angstrom": 2.187, "share_of_its_oxygens_on_Si": 0.33, "share_of_its_oxygens_on_Hf": 0.58}, "Sn": {"effective_coordination_number": 5.02, "oxygen_bond_angstrom": 2.02, "share_of_its_oxygens_on_Si": 0.44, "share_of_its_oxygens_on_Hf": 0.52}}, "Si_O_Si_bridges": 40, "oxygens_on_one_Si": 16, "O_O_bonds": 0}, "structure_from_the_learned_potentials": {"cell_angstrom": [10.5, 10.5, 29.0], "elements": "O Si O O Si O O O O O O O Si Si O O Si Si O O Si O O O O O O Si Si O Si Si O Si Si Si O Si O O O Si Si O O O O O Si Si O O Si Si O O O O O O Si O O O O Si O O O O Si O O O O Hf O O Hf O O O O O O O Hf O O O O O O Hf O O O O Hf O O O Hf Hf O O Hf Hf O O O O O O O O Hf O Hf O Hf Hf O Hf O Hf O Hf O Hf Hf O Hf O O Hf O Hf Hf O O Hf O Hf O Sn O Ce Sn O Sn O O O O O Sn O Sn O O O O Sn O O O Ce", "tags": "111010100010011100000100100111111011000101011111000100100001010010110010122222112211112221212122112212111122211111121222122221212111212122211211111111111111111111111111", "positions_angstrom": [[3.457, 5.815, 9.912], [4.061, 7.135, 13.64], [7.784, 2.575, 11.442], [10.174, 3.996, 5.109], [5.198, 0.217, 11.031], [6.128, 1.006, 5.587], [5.442, 1.379, 9.92], [4.032, 7.667, 8.21], [0.287, 7.834, 7.425], [8.171, 8.088, 7.774], [4.293, 0.582, 12.321], [9.475, 1.37, 5.5], [5.433, 10.312, 6.481], [3.422, 4.281, 9.44], [9.492, 8.276, 9.856], [9.311, 0.408, 11.925], [9.619, 8.668, 8.175], [2.504, 10.096, 6.743], [2.319, 4.42, 5.487], [2.261, 8.677, 5.941], [0.765, 8.012, 5.88], [7.122, 7.088, 9.895], [1.303, 0.606, 6.37], [10.314, 9.224, 5.27], [10.45, 8.789, 14.052], [5.412, 8.695, 6.164], [7.575, 3.194, 5.411], [2.525, 6.671, 10.909], [7.002, 8.076, 13.605], [4.536, 3.609, 10.406], [8.413, 7.426, 10.863], [8.018, 0.992, 11.174], [10.054, 4.092, 9.74], [4.936, 7.294, 6.906], [4.524, 3.933, 12.009], [0.85, 4.297, 10.723], [6.409, 2.52, 7.713], [6.594, 1.3, 8.774], [6.242, 6.45, 7.353], [2.022, 3.574, 9.896], [8.523, 5.543, 8.333], [10.337, 8.748, 15.682], [10.264, 0.127, 6.154], [8.002, 0.974, 9.516], [3.178, 6.784, 12.344], [0.217, 3.68, 12.109], [8.949, 5.982, 11.402], [7.907, 8.161, 12.237], [9.132, 2.937, 5.817], [0.816, 5.0, 5.741], [6.099, 10.469, 7.964], [2.333, 8.107, 10.215], [6.217, 2.586, 6.088], [9.75, 4.507, 8.207], [5.428, 7.947, 13.217], [9.269, 3.171, 7.422], [0.504, 5.069, 7.339], [4.152, 6.164, 6.03], [0.719, 6.55, 5.177], [4.539, 9.47, 10.21], [3.755, 4.588, 6.26], [8.269, 6.158, 18.128], [2.544, 9.824, 8.335], [3.454, 4.271, 7.824], [3.085, 8.042, 14.526], [7.463, 6.754, 8.346], [5.428, 3.047, 13.121], [6.724, 0.081, 11.647], [3.888, 0.28, 6.34], [4.923, 3.544, 5.762], [3.421, 8.791, 9.24], [9.679, 10.195, 7.617], [9.325, 0.746, 20.254], [2.778, 2.556, 21.871], [0.052, 2.547, 22.066], [4.182, 7.797, 22.361], [2.81, 0.798, 23.822], [8.061, 0.799, 23.822], [7.358, 5.689, 19.832], [4.066, 8.032, 20.169], [0.046, 6.044, 22.07], [8.056, 4.298, 23.837], [9.013, 4.408, 20.284], [3.952, 4.126, 20.275], [6.811, 4.413, 15.974], [3.402, 9.794, 17.853], [9.428, 4.294, 22.361], [2.806, 4.296, 23.832], [0.371, 0.792, 23.881], [8.636, 1.896, 17.507], [2.769, 6.041, 21.874], [3.345, 6.866, 17.814], [8.019, 6.042, 21.876], [5.445, 7.918, 18.639], [8.028, 2.558, 21.876], [0.052, 9.542, 22.062], [5.438, 5.975, 19.03], [6.714, 1.419, 15.094], [1.519, 2.546, 23.453], [8.058, 7.795, 23.827], [7.244, 9.281, 14.646], [5.617, 7.802, 23.891], [3.239, 8.272, 16.442], [8.091, 9.599, 19.73], [1.499, 0.702, 19.387], [5.323, 8.258, 16.588], [4.182, 4.298, 22.361], [6.77, 2.55, 23.458], [5.298, 9.546, 22.069], [1.39, 1.367, 16.575], [4.111, 0.737, 20.269], [3.32, 2.574, 18.339], [9.321, 7.778, 20.267], [5.399, 1.275, 17.496], [9.453, 7.504, 16.253], [0.367, 7.795, 23.886], [3.364, 1.212, 16.85], [5.622, 0.798, 23.884], [9.434, 7.793, 22.358], [5.614, 4.298, 23.89], [5.323, 2.138, 19.303], [4.187, 0.8, 22.357], [2.806, 7.795, 23.828], [6.766, 6.047, 23.461], [5.303, 2.551, 22.068], [1.943, 2.924, 19.733], [5.295, 6.05, 22.075], [8.292, 2.797, 15.675], [2.776, 9.545, 21.873], [3.262, 5.952, 19.65], [10.476, 0.836, 17.901], [6.917, 1.028, 19.772], [1.518, 9.542, 23.453], [3.529, 2.321, 15.104], [8.028, 9.545, 21.874], [8.494, 2.543, 19.627], [0.364, 4.294, 23.887], [9.438, 0.794, 22.356], [6.768, 9.547, 23.455], [6.891, 9.445, 18.086], [3.004, 3.788, 12.606], [1.514, 6.042, 23.458], [9.673, 2.091, 14.414], [6.302, 10.107, 16.282], [5.494, 5.243, 12.197], [10.045, 0.225, 13.764], [1.13, 5.861, 10.976], [10.484, 7.321, 18.6], [4.963, 1.329, 14.029], [9.698, 9.476, 18.412], [6.109, 4.911, 14.106], [1.175, 8.51, 16.6], [9.772, 10.28, 15.919], [6.733, 3.66, 19.378], [4.435, 5.858, 14.599], [0.082, 2.648, 18.963], [8.741, 4.146, 12.004], [7.958, 4.117, 13.782], [8.295, 5.879, 16.138], [1.589, 8.008, 19.64], [7.335, 6.645, 14.436], [4.424, 10.41, 15.439], [1.388, 1.029, 13.444], [2.727, 9.699, 19.803], [6.881, 7.811, 20.007], [1.609, 4.914, 19.343], [9.541, 4.363, 16.037], [1.573, 2.866, 14.084]]}, "structure_after_r2SCAN": {"cell_angstrom": [10.5, 10.5, 29.0], "elements": "O Si O O Si O O O O O O O Si Si O O Si Si O O Si O O O O O O Si Si O Si Si O Si Si Si O Si O O O Si Si O O O O O Si Si O O Si Si O O O O O O Si O O O O Si O O O O Si O O O O Hf O O Hf O O O O O O O Hf O O O O O O Hf O O O O Hf O O O Hf Hf O O Hf Hf O O O O O O O O Hf O Hf O Hf Hf O Hf O Hf O Hf O Hf Hf O Hf O O Hf O Hf Hf O O Hf O Hf O Sn O Ce Sn O Sn O O O O O Sn O Sn O O O O Sn O O O Ce", "tags": "111010100010011100000100100111111011000101011111000100100001010010110010122222112211112221212122112212111122211111121222122221212111212122211211111111111111111111111111", "positions_angstrom": [[3.476, 5.853, 9.897], [4.211, 7.404, 13.491], [7.794, 2.687, 11.321], [10.174, 3.996, 5.109], [5.202, 0.27, 11.012], [6.128, 1.006, 5.587], [5.423, 1.416, 9.885], [4.032, 7.667, 8.21], [0.287, 7.834, 7.425], [8.171, 8.088, 7.774], [4.315, 0.716, 12.281], [9.475, 1.37, 5.5], [5.433, 10.312, 6.481], [3.477, 4.318, 9.431], [9.551, 8.32, 9.822], [9.366, 0.574, 11.844], [9.619, 8.668, 8.175], [2.504, 10.096, 6.743], [2.319, 4.42, 5.487], [2.261, 8.677, 5.941], [0.765, 8.012, 5.88], [7.158, 7.125, 9.893], [1.303, 0.606, 6.37], [10.314, 9.224, 5.27], [10.744, 9.088, 13.854], [5.412, 8.695, 6.164], [7.575, 3.194, 5.411], [2.558, 6.729, 10.888], [7.149, 8.335, 13.47], [4.655, 3.724, 10.371], [8.48, 7.492, 10.811], [8.033, 1.09, 11.128], [10.109, 4.128, 9.741], [4.936, 7.294, 6.906], [4.632, 4.16, 11.947], [0.929, 4.331, 10.712], [6.409, 2.52, 7.713], [6.594, 1.3, 8.774], [6.242, 6.45, 7.353], [2.098, 3.588, 9.914], [8.523, 5.543, 8.333], [10.625, 9.054, 15.475], [10.264, 0.127, 6.154], [8.009, 0.99, 9.484], [3.276, 6.921, 12.281], [0.285, 3.74, 12.092], [9.004, 6.064, 11.373], [8.065, 8.341, 12.127], [9.132, 2.937, 5.817], [0.816, 5.0, 5.741], [6.099, 10.469, 7.964], [2.323, 8.142, 10.183], [6.217, 2.586, 6.088], [9.75, 4.507, 8.207], [5.584, 8.192, 13.046], [9.269, 3.171, 7.422], [0.504, 5.069, 7.339], [4.152, 6.164, 6.03], [0.719, 6.55, 5.177], [4.544, 9.501, 10.218], [3.755, 4.588, 6.26], [8.512, 6.591, 17.904], [2.544, 9.824, 8.335], [3.454, 4.271, 7.824], [3.264, 8.401, 14.305], [7.463, 6.754, 8.346], [5.549, 3.278, 13.02], [6.739, 0.193, 11.636], [3.888, 0.28, 6.34], [4.923, 3.544, 5.762], [3.436, 8.813, 9.233], [9.679, 10.195, 7.617], [9.62, 1.179, 19.99], [3.056, 3.008, 21.627], [0.331, 3.0, 21.822], [4.461, 8.25, 22.117], [3.089, 1.251, 23.578], [8.34, 1.252, 23.578], [7.615, 6.122, 19.618], [4.338, 8.452, 19.948], [0.324, 6.497, 21.826], [8.334, 4.751, 23.592], [9.291, 4.865, 20.034], [4.224, 4.56, 20.031], [7.01, 4.737, 15.869], [3.736, 10.128, 17.682], [9.707, 4.747, 22.117], [3.084, 4.749, 23.587], [0.65, 1.245, 23.636], [8.868, 2.252, 17.296], [3.048, 6.494, 21.63], [3.558, 7.241, 17.574], [8.298, 6.494, 21.632], [5.719, 8.346, 18.424], [8.307, 3.01, 21.631], [0.331, 9.995, 21.818], [5.702, 6.413, 18.81], [6.875, 1.711, 14.89], [1.798, 2.999, 23.209], [8.337, 8.248, 23.582], [7.438, 9.571, 14.458], [5.896, 8.254, 23.647], [3.514, 8.649, 16.207], [8.357, 10.035, 19.493], [1.823, 1.103, 19.008], [5.598, 8.592, 16.376], [4.46, 4.751, 22.116], [7.049, 3.003, 23.214], [5.577, 9.999, 21.825], [1.582, 1.8, 16.298], [4.357, 1.187, 20.022], [3.555, 3.05, 18.095], [9.588, 8.204, 20.024], [5.608, 1.685, 17.29], [9.797, 7.762, 16.017], [0.646, 8.248, 23.642], [3.557, 1.568, 16.752], [5.9, 1.251, 23.639], [9.712, 8.246, 22.114], [5.893, 4.751, 23.646], [5.595, 2.59, 19.072], [4.466, 1.253, 22.113], [3.085, 8.248, 23.584], [7.044, 6.5, 23.217], [5.582, 3.004, 21.824], [2.195, 3.381, 19.498], [5.574, 6.502, 21.831], [8.426, 3.105, 15.474], [3.055, 9.998, 21.629], [3.537, 6.385, 19.41], [10.699, 1.227, 17.667], [7.183, 1.48, 19.551], [1.797, 9.995, 23.209], [3.725, 2.617, 14.987], [8.307, 9.998, 21.63], [8.77, 2.988, 19.395], [0.643, 4.746, 23.643], [9.717, 1.247, 22.112], [7.047, 10.0, 23.211], [7.144, 9.878, 17.868], [3.115, 4.039, 12.558], [1.793, 6.495, 23.213], [9.795, 2.358, 14.243], [6.521, 10.454, 16.077], [5.585, 5.481, 12.123], [10.231, 0.5, 13.605], [1.184, 5.895, 10.985], [10.76, 7.697, 18.391], [5.076, 1.572, 13.88], [9.949, 9.861, 18.183], [6.228, 5.2, 14.027], [1.452, 8.926, 16.428], [9.998, 10.574, 15.706], [7.01, 4.106, 19.131], [4.591, 6.199, 14.54], [0.347, 3.072, 18.711], [8.825, 4.206, 11.884], [8.025, 4.323, 13.639], [8.535, 6.196, 15.95], [1.867, 8.416, 19.441], [7.477, 6.921, 14.321], [4.578, 10.697, 15.32], [1.552, 1.32, 13.333], [2.998, 10.105, 19.582], [7.152, 8.253, 19.788], [1.867, 5.35, 19.11], [9.743, 4.667, 15.768], [1.702, 3.133, 14.089]]}, "run_times": ["melt and quench of 2 cells with the learned potential PET-MAD, 64 runs (168 atoms): 2,030 to 7,468 s each on 4 vCPUs (AMD EPYC, Intel Xeon).", "r²SCAN relaxation, 128 runs (168 atoms): 374 to 7,427 s each on 16 vCPUs (AMD EPYC, Intel Xeon).", "HSE06 single point, 3 runs (168 atoms): 549 to 1,929 s each on 16 vCPUs (AMD EPYC, Intel Xeon)."]}